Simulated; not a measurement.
{"formula": "CaAlSiH", "space_group": "P3m1", "property": "band gap", "method": {"name": "HSE06, without phonons or spin–orbit coupling, but for the values that name the coupling", "program": "dft"}, "values": {"band_gap_eV": 0.89, "gap_type": "indirect", "valence_top_at": "A", "conduction_bottom_at": "M", "least_direct_gap_eV": 1.69, "least_direct_gap_at": "M", "band_gap_with_spin_orbit_eV": 0.89}, "structure": {"cell": {"a": 4.126, "c": 4.732}, "sites": [["Ca", "1a", 0, 0, 0], ["Al", "1b", "1/3", "2/3", 0.4578], ["Si", "1c", "2/3", "1/3", 0.5671], ["H", "1b", "1/3", "2/3", 0.0916]], "relaxed_in": "r²SCAN", "starting_structure": "a calculated one from the Materials Project"}, "ground_state": {"method": "r²SCAN", "program": "dft", "energy_above_hull_meV_per_atom": 5, "band_gap_eV": 0.64, "magnetic_order": "none"}, "notes_on_the_results": {"notes": ["Spin–orbit coupling doesn't change the gap in r²SCAN on this structure, and so is taken not to change HSE06's."], "on_the_method": {"known_error": "In our tests on 27 semiconductors to which it gave under 1 eV, HSE06 missed the measured gap by 0.2 eV on average."}}, "run_times": {"this_property": ["HSE06 single point with band energies (4 atoms, 288 k-points, bands at 1 k-point): 8 s on 16 vCPUs (AMD EPYC).", "r²SCAN+SOC single point with band energies (4 atoms, 288 k-points, with a search for the band edges over many further k-points): 8 s on 16 vCPUs (AMD EPYC).", "Together these used 4.3 vCPU-minutes.", "Of these, the runs added for a study of the band edges with spin–orbit coupling (methods run: r²SCAN+SOC) used 2.1 vCPU-minutes.", "A calculation may also rest on runs that weren't added for it."]}}